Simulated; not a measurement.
{"formula": "Rb2PtUO6", "space_group": "Fm-3m", "property": "effective masses", "method": {"name": "r²SCAN without spin–orbit coupling or phonons, as the bare bands' conductivity masses, averaged over each edge's carriers at 300 K", "program": "The DFT code and BoltzTraP2 26.3.1"}, "notes": ["The distance to the next band is the least at one k-point, among the states within 0.1 eV of the edge.", "A density-of-states mass gives the effective density of states at 300 K, and can lie under the conductivity mass where a band isn't parabolic.", "Values are capped at 50 mₑ. A heavier mass is only rough, and the interpolation's noise can make it far too light.", "In reality an actinide's 5f bands are much changed by spin–orbit coupling and by correlation, which are left out, so the figures for any edge that is made of them are only a rough guide.", "Coordinates of k are in the reciprocal axes of the conventional cell.", "The remaining notes are on the crystal's structure and ground state.", "Where empty 5f levels set the gap, that in r²SCAN can be far narrower than a hybrid functional's, and we haven't tested it against measurement.", "With spin–orbit coupling a gap in r²SCAN is usually too narrow, so it needn't be nearer the real one than the gap without."], "caution": "Some of these results are doubtful; see the notes after them.", "structure": {"cell": {"a": 8.244}, "sites": [["Rb", "8c", 0.25, 0.25, 0.25], ["Pt", "4a", 0, 0, 0], ["U", "4b", 0.5, 0.5, 0.5], ["O", "24e", 0.2468, 0, 0]], "relaxed_in": "r²SCAN", "starting_structure": "a calculated one from the Alexandria database"}, "values": {"electron_mass_mₑ": "over 50", "electron_density_of_states_mass_mₑ": 43, "effective_density_of_conduction_states_at_300_K_per_cm3": 7.2e+21, "conduction_bottom_at": "Γ", "distance_to_the_next_conduction_band_eV": 0.24, "hole_mass_mₑ": 1.3, "hole_density_of_states_mass_mₑ": 7.9, "effective_density_of_valence_states_at_300_K_per_cm3": 5.6e+20, "valence_top_at": "X", "distance_to_the_next_valence_band_eV": 0.0}, "ground_state": {"method": "r²SCAN", "program": "dft", "energy_above_hull_meV_per_atom": 42, "magnetic_order": "none"}, "notes_on_the_results": {"notes": ["Electrons, whose edge lies at Γ: 540 mₑ in all directions. Their density-of-states mass, with all bands and valleys, is 43.5 mₑ. At the edge's own wavevector, the next band lies 0.69 eV higher. Among the states within 0.1 eV of the edge, that vertical distance falls to about 0.24 eV.", "Two bands meet at the valence top, to within 5 meV.", "HSE06 puts the conduction bottom near k = (0.4, 0.4, 0), so the electrons' masses may differ from these.", "With spin–orbit coupling the conduction bottom is at X, so the electrons' masses may differ from these.", "The gap of these bands, 1.37 eV, is well under HSE06's with spin–orbit coupling, 2.54, so their edges may be other states than the real ones, or have other shapes."], "on_the_method": {"known_error": "We have no test on bands as narrow as its electrons', whose masses depend strongly on the functional, and whose real carriers often hop as small polarons."}}, "run_times": {"this_property": ["r²SCAN single point with band energies, 4 runs (10 atoms, 4×4×4 k-mesh): from 5 s (bands at 20 k-points) to 19 s (bands at 91 k-points) on 4 vCPUs (Intel Xeon), summing to 45 s.", "r²SCAN single point with band energies, 3 runs (10 atoms, 4×4×4 k-mesh): from 7 s (bands at 203 k-points) to 13 s (bands at 320 k-points) on 16 vCPUs (Intel Xeon), summing to 32 s.", "BoltzTraP2, band interpolation and Boltzmann transport (10 atoms, 5 bands, 394 irreducible k-points): 13 s on 4 vCPUs (AMD EPYC).", "Together these used 12 vCPU-minutes."]}}